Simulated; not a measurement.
{"formula": "(C2H10N2)(C4H2O4)", "space_group": "P-1", "property": "Bader charges", "method": {"name": "r²SCAN+rVV10, with Bader's analysis of the density", "program": "our DFT code", "known_error": "In our tests on over 100 crystals, our DFT code's and VASP's mean charges of an element differed by 0.01 e in the median, and by about 0.3 e at most, in perchlorates, where our DFT code's match a calculation with all the electrons."}, "notes": ["Sites are numbered by element in the order of the structure's list, and are given only where an element's atoms differ by 0.05 e or more.", "A Bader charge is not an oxidation state: in a salt it's usually smaller, and in an alloy it also counts how the atoms share the space.", "Our own script averages the atoms' charges, and gives any maximum of the density on a bond between two like atoms of a non-metal or metalloid to those atoms.", "The remaining notes are on the crystal's structure and ground state.", "In a crystal of molecules, the gap in r²SCAN+rVV10 was typically 35 to 45% narrower than by G₀W₀ in our tests."], "structure": {"cell": {"a": 5.011, "b": 5.602, "c": 7.076, "alpha": 89.95, "beta": 103.52, "gamma": 100.99}, "sites": [["C", "2i", 0.1031, 0.4191, 0.0406], ["C", "2i", 0.1137, 0.0475, 0.5688], ["C", "2i", 0.3265, 0.9048, 0.6649], ["H", "2i", -0.0015, 0.2289, 0.0358], ["H", "2i", 0.1024, 0.4593, 0.3308], ["H", "2i", 0.1549, 0.2396, 0.6119], ["H", "2i", 0.262, 0.4324, 0.9566], ["H", "2i", 0.3262, 0.6868, 0.2542], ["H", "2i", 0.4133, 0.411, 0.2933], ["O", "2i", 0.2661, 0.6741, 0.6404], ["O", "2i", 0.4427, 0.9804, 0.2366], ["N", "2i", 0.2436, 0.498, 0.2444]], "relaxed_in": "r²SCAN+rVV10", "starting_structure": "a measured one from the Crystallography Open Database"}, "values": {"mean_charges_e": {"C": 0.67, "H": 0.29, "O": -1.27, "N": -1.2}, "charges_of_unlike_sites_e": {"C1": 0.33, "C2": -0.05, "C3": 1.72, "H1": 0.08, "H2": 0.5, "H3": 0.07, "H4": 0.05, "H5": 0.53, "H6": 0.52}, "mean_basin_volumes_Å3": {"C": 8.0, "H": 4.2, "O": 16.6, "N": 12.6}}, "ground_state": {"method": "r²SCAN+rVV10", "program": "our DFT code", "energy_above_hull_meV_per_atom": 125, "magnetic_order": "none"}, "run_times": {"this_property": ["Our DFT code, r²SCAN+rVV10 single point with Bader charges (24 atoms, 224 k-points): 12 s on 16 vCPUs (AMD EPYC)."]}}